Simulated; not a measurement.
{"formula": "YPd2Pb", "space_group": "Fm-3m", "property": "electron–phonon coupling and superconductivity", "method": {"name": "An attempt at harmonic phonons and their coupling to the electrons by linear response in r²SCAN, without spin–orbit coupling, and then at the isotropic Eliashberg equations, with an assumed μ* of 0.13, the conventional value (arXiv:cond-mat/9604124), which we take at the phonons' root mean square energy", "program": "dft", "known_error": "In our tests, several metals that have been made had an imaginary phonon in PBEsol, and of the 48 that didn't, three had one in r²SCAN."}, "notes": ["The DFT code relaxed the crystal again in r²SCAN, where its volume is the same. Linear response gave its harmonic phonons and their coupling to the electrons, on a mesh that stands for a supercell 12 Å wide. The electrons' smearing of 0.4 eV, with which the phonons were calculated, can hide a weak charge-density wave.", "Spin–orbit coupling is left out, which may matter with Pb."], "caution": "Some of these results are doubtful; see the notes after them.", "structure": {"cell": {"a": 6.842}, "sites": [["Y", "4a", 0, 0, 0], ["Pd", "8c", 0.25, 0.25, 0.25], ["Pb", "4b", 0.5, 0.5, 0.5]], "relaxed_in": "r²SCAN", "starting_structure": "a measured one from the Crystallography Open Database"}, "values": {"electron_phonon_coupling_lambda": null, "superconducting_temperature_K": null}, "measured": ["The measured resistivity is 74.38 μΩ cm, of which 17.93 μΩ cm remains at 5 K, at 300 K, by a four-probe measurement, on a slice of an ingot (Johnson, thesis, 1984).", "A measured resistivity includes scattering by defects, and in a magnet by spins."], "ground_state": {"method": "r²SCAN", "program": "dft", "energy_above_hull_meV_per_atom": 11, "magnetic_order": "none"}, "notes_on_the_results": {"notes": ["No value is given. In r²SCAN it has an imaginary harmonic phonon, of 1.9i meV at q = (0.67, 0.67, 0) in the reciprocal axes of the cell that is given, which is small enough to be an error of the meshes or the functional. In that phonon, Pd has 77% of the atoms' mean square displacement, Pb 12% and Y 11%. Of the mean square motion between Pd and its nearest neighbours (Pb and Y), 7% is along the bonds and the rest across them.", "The run's numbers follow all the same. They may be far off.", "Coupling: λ = 1.05, with 0.46 states per eV per atom at r²SCAN's Fermi level. The phonons that couple have a logarithmic mean of 5.4 meV and a root mean square of 7.2 meV, so λ⟨ω²⟩ = 54 meV². That product goes inversely as the mass of the atoms that move, so it compares the strength of scattering only between crystals of like masses. The highest phonon is 20.1 meV.", "Phonons under 5.2 meV give half of λ. By wavevector, the 38% of the zone that couples most strongly gives half. The three lowest of the 12 branches give 69%. By the atoms that move, Y gives 0.10, Pd gives 0.73 and Pb gives 0.22.", "Transition: the isotropic Eliashberg equations give 4.0 K with an assumed repulsion of μ* = 0.13 at the phonons' root mean square energy, 4.8 K with 0.10 and 3.3 K with 0.16. McMillan's formula gives 4.1 K, and Allen and Dynes's 4.4 K.", "The anisotropic equations, which let the gap vary over the Fermi surface as it can in a clean crystal, and follow the density of states away from the Fermi level, give 4.1 K. At a quarter of that temperature, the middle 90% of the states at the Fermi level have gaps of 0.47 to 0.78 meV, a spread of 45% of their mean.", "The coupling makes the electrons 1 + λ = 2.05 times as heavy, and with that their heat capacity over the temperature is γ = 8.86 mJ/(mol K²) per formula unit. The bands alone give a plasma energy of E = 5.1 eV and a Fermi speed of v = 0.66 × 10⁶ m/s, in the mean over directions. Without defects, the London penetration depth is then ħc√(1 + λ)/E = 56 nm. Mitrović's fit gives a superconducting gap of Δ = 0.672 meV for the isotropic transition, and so a coherence length of ħv/(πΔ(1 + λ)) = 99.7 nm.", "With an eighth of the points on the mesh for the Fermi surface, λ comes out 5% higher, and the transition 0.4 K higher. That is usually mostly the coarser mesh's own error, and no error bar. The full mesh's density of states is within 3% of the converged one. These numbers are from a first run, since a second, on a wider mesh of phonons, gave none. The phonons were calculated directly at only some of the wavevectors that would double the primitive cell, so an instability there could be missed. They are only interpolated at q = (0.5, 0.5, 0.5) in the reciprocal axes of the cell that is given. The usual correction of the interpolated phonons, from the Fermi surface's mesh, couldn't be had, so they are interpolated plainly, which can put λ a fifth or more off."]}, "run_times": {"this_property": ["r²SCAN single point (4 atoms, 5×5×5 k-mesh): 2 s on 4 vCPUs (AMD EPYC).", "r²SCAN relaxation, 2 runs (4 atoms, 4 steps): 4 s (8×8×8 k-mesh) and 18 s (14×14×14 k-mesh) on 4 vCPUs (AMD EPYC).", "r²SCAN DFPT electron–phonon coupling with its ground state, Boltzmann resistivity and Eliashberg equations (4 atoms, 432 k-points, 16-point q-mesh, 8,192-point fine k- and q-mesh): 6.3 min on 16 vCPUs (AMD EPYC).", "r²SCAN DFPT electron–phonon coupling with its ground state, Boltzmann resistivity and Eliashberg equations, stopped early after an imaginary phonon (4 atoms, 9×9×9 k-mesh, 3×3×3 q-mesh): 7.1 min on 16 vCPUs (AMD EPYC).", "Together these used 3.6 vCPU-hours."]}}